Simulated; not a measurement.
{"formula": "Pd(SeO3)2", "space_group": "P2_1/c", "property": "relaxed structure and formation energy", "method": {"name": "r²SCAN", "program": "dft", "known_error": "On oxides and halides in our tests, it missed measured formation enthalpies by 0.07 eV per atom and volumes by 1% on average. Its competing phases and elements may have used any of our builds. Put on one zero, their energies agreed within 0.13 meV per atom in nine of ten, but about one magnetic run in fifty ended in another state."}, "notes": ["A learned potential took the relaxation's first steps, and DFT finished it. No distortion of lower symmetry was looked for, except any that an order of spins or orbitals brings, so the crystal may be unstable against one.", "The hull is built from a list of measured and predicted phases of these elements, in the same method. Most of those were relaxed by a learned potential and then loosely by DFT, which in a few left the potential's cell as it was.", "In our tests the cohesive energies of 22 transition metals missed by 0.4 eV per atom on average, and a compound carries its elements' errors in proportion.", "A label such as O1 counts that element's sites, in the structure's order.", "The formation energy is relative to fcc Pd (ferromagnetic in r²SCAN, unlike the real metal; the moments lower that metal by about 10 meV per Pd atom), trigonal Se and O₂ molecules.", "Our list of phases has no other structure of this formula, so none was compared.", "In our tests on compounds of Rh, Ir, Pd, Pt or Au with oxygen or a halogen, the gap in r²SCAN was typically 30 to 50% narrower than HSE06's, which may itself be too wide."], "structure": {"cell": {"a": 5.167, "b": 6.817, "c": 8.926, "beta": 124.27}, "sites": [["Pd", "2a", 0, 0, 0], ["Se", "4e", 0.3226, 0.1797, 0.8078], ["O", "4e", 0.1991, 0.0801, 0.2573], ["O", "4e", 0.2847, 0.7319, 0.5816], ["O", "4e", 0.3181, 0.166, 1.0007]], "relaxed_in": "r²SCAN", "before_relaxation": {"source": "a guess, made by putting other elements into another crystal's structure, and relaxing or resizing it with learned potentials", "space_group": "P2_1/c", "cell": {"a": 5.172, "b": 6.817, "c": 8.972, "beta": 124.31}, "sites": [["Pd", "2a", 0, 0, 0], ["Se", "4e", 0.321, 0.1789, 0.8074], ["O", "4e", 0.1959, 0.0811, 0.257], ["O", "4e", 0.2876, 0.732, 0.5836], ["O", "4e", 0.319, 0.1663, 0.9998]]}}, "values": {"formation_energy_eV_per_atom": -0.687, "energy_above_hull_meV_per_atom": 0, "cohesive_energy_eV_per_atom": 3.6, "band_gap_eV": 1.65, "gap_is_direct": false, "least_direct_gap_eV": 1.77, "density_g_per_cm3": 4.61, "volume_Å3_per_atom": 14.43, "magnetic_order": "none", "dimensions_of_bonding": 3, "is_polar": false, "nearest_neighbours_Å": {"Se–O": 1.72, "Pd–O": 1.99}, "neighbours": {"Pd": "6 O (4 at 1.99 and 2 at 2.00 Å) [PdO₆ octahedron]", "Se": "3 O (2 at 1.72 and 1 at 1.74 Å) [SeO₃ trigonal pyramid]", "O1": "1 Se at 1.72 Å and 1 Pd at 1.99 Å (Se–O–Pd 116°)", "O2": "1 Se at 1.72 Å and 1 Pd at 2.00 Å (Se–O–Pd 116°)", "O3": "1 Se at 1.74 Å and 1 Pd at 1.99 Å (Se–O–Pd 120°)"}, "lowest_mixture_of_other_formulas": [{"formula": "PdSe2O5", "space_group": "C2/c", "share_of_atoms": 0.889, "formation_energy_eV_per_atom": -0.695, "structure_is_from": "the Materials Project"}, {"formula": "O2", "space_group": "C2/m", "share_of_atoms": 0.111, "formation_energy_eV_per_atom": -0.028, "structure_is_from": "the Materials Project"}], "energy_above_that_mixture_meV_per_atom": -65}, "notes_on_the_results": {"notes": ["Through its 6 O, Pd shares corners with 6 Se. Through its 3 O, Se shares corners with 3 Pd.", "The relaxed crystal is itself among the listed phases, one built by analogy with a form of MnSe₂O₆.", "No moments survive from a start with parallel spins.", "The band gap is indirect, from the zone-boundary point k = (0.5, 0, 0) to Γ. The least direct gap lies at Γ. Here k is in the reciprocal axes of the conventional cell."]}, "run_times": {"relaxation_and_ground_state": ["The learned potential PET-MAD, first guess at the structure, which DFT may not use (18 atoms): 14 s on 4 vCPUs (AMD EPYC).", "r²SCAN single point (18 atoms, 36 k-points, spin-polarised): 23 s on 4 vCPUs (AMD EPYC).", "r²SCAN single point (18 atoms, 144 k-points): 7 s on 16 vCPUs (AMD EPYC).", "r²SCAN relaxation (18 atoms, 36 k-points, 7 steps): 11 s on 16 vCPUs (AMD EPYC).", "r²SCAN single point with band energies (18 atoms, 36 k-points, bands at 88 k-points): 11 s on 16 vCPUs (AMD EPYC).", "r²SCAN single point with band energies, 2 runs (18 atoms, 36 k-points): 13 s (bands at 9 k-points) and 22 s (bands at 25 k-points) on 4 vCPUs (AMD EPYC).", "Together these used 13 vCPU-minutes."]}}